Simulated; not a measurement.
{"formula": "Y4Fe3Al16", "space_group": "P4/mmm", "property": "Bader charges", "method": {"name": "r²SCAN, with Bader's analysis of the density", "program": "our DFT code", "known_error": "In our tests on over 100 crystals, our DFT code's and VASP's mean charges of an element differed by 0.01 e in the median, and by about 0.3 e at most, in perchlorates, where our DFT code's match a calculation with all the electrons."}, "notes": ["Sites are numbered by element in the order of the structure's list, and are given only where an element's atoms differ by 0.05 e or more.", "A Bader charge is not an oxidation state: in a salt it's usually smaller, and in an alloy it also counts how the atoms share the space.", "Our own script averages the atoms' charges, and gives any maximum of the density on a bond between two like atoms of a non-metal or metalloid to those atoms.", "Electrons between the atoms, as in an electride, count as an atom's unless the density has a maximum there.", "The remaining notes are on the crystal's structure and ground state.", "r²SCAN puts the magnetic metals Cr, Fe and Co too low in energy beside many of their compounds, so one that has been made can seem unstable, most of all where that element is among its competing phases.", "r²SCAN can give a metal moments that are too large, or that the real one lacks, and can choose the wrong order."], "values": {"mean_charges_e": {"Y": 1.38, "Fe": -3.05, "Al": 0.23}, "charges_of_unlike_sites_e": {"Fe1": -2.9, "Fe2": -3.12, "Al1": -0.15, "Al2": -0.52, "Al3": 0.01, "Al4": 0.61}, "mean_basin_volumes_Å3": {"Y": 15.6, "Fe": 27.9, "Al": 16.4}}, "structure": {"cell": {"a": 6.045, "c": 11.198}, "sites": [["Y", "4i", 0, 0.5, 0.1902], ["Fe", "1a", 0, 0, 0], ["Fe", "2e", 0, 0.5, 0.5], ["Al", "2g", 0, 0, 0.2154], ["Al", "2h", 0.5, 0.5, 0.1943], ["Al", "4j", 0.2789, 0.2789, 0], ["Al", "8r", 0.2497, 0.2497, 0.384]], "relaxed_in": "r²SCAN", "starting_structure": "a calculated one from the Alexandria database"}, "ground_state": {"method": "r²SCAN", "program": "our DFT code", "energy_above_hull_meV_per_atom": 44, "magnetic_order": "antiferromagnetic"}, "run_times": {"this_property": ["Our DFT code, r²SCAN single point with Bader charges (46 atoms, 128 k-points, spin-polarised): 93 s on 16 vCPUs (AMD EPYC)."]}}